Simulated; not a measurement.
{"formula": "NaSc(SeO3)2", "space_group": "Pnma", "property": "relaxed structure and ground state", "method": {"name": "SCAN", "program": "VASP 6.6.1", "in_general": "The crystal is relaxed with density functional theory in VASP, a plane-wave PAW code, using SCAN, a meta-GGA functional, with spin. DFT starts from a learned potential's guess (PET-MAD or PET-OMat) where that lies near the starting structure, and from the starting structure too where the guess goes far. A few collinear magnetic orders are tried wherever a moment survives, and the relaxation keeps the starting symmetry unless such an order lowers it. All this is at 0 K, for perfectly ordered crystals, without zero-point energy, spin–orbit coupling, a Hubbard U or long-range dispersion forces. VASP gives the energies, forces and stresses, and our own optimiser moves the atoms and the cell, with the stress corrected for the finite cutoff."}, "structure": {"cell": {"a": 12.721, "b": 5.488, "c": 8.122}, "sites": [["Na", "4c", 0.1068, 0.25, 0.0117], ["Sc", "4c", 0.4015, 0.25, 0.2011], ["Se", "4c", 0.2077, 0.25, 0.4949], ["Se", "4c", 0.4279, 0.25, 0.782], ["O", "4c", 0.3366, 0.25, 0.4388], ["O", "4c", 0.4766, 0.25, 0.9762], ["O", "8d", 0.0048, 0.5125, 0.196], ["O", "8d", 0.2101, 0.0073, 0.6254]], "relaxed_in": "SCAN", "starting_structure": "a measured one from the Crystallography Open Database", "before_relaxation": {"space_group": "Pnma", "cell": {"a": 12.807, "b": 5.465, "c": 8.141}, "sites": [["Na", "4c", 0.1139, 0.25, 0.0119], ["Sc", "4c", 0.4001, 0.25, 0.1999], ["Se", "4c", 0.2076, 0.25, 0.4948], ["Se", "4c", 0.4312, 0.25, 0.7818], ["O", "4c", 0.3338, 0.25, 0.4359], ["O", "4c", 0.4751, 0.25, 0.9762], ["O", "8d", 0.0029, 0.5123, 0.1993], ["O", "8d", 0.2102, 0.0089, 0.6233]]}}, "values": {"volume_Å3_per_atom": 14.18, "density_g_per_cm3": 3.77, "formation_energy_eV_per_atom": -1.907, "band_gap_eV": 4.27, "least_direct_gap_eV": 4.34, "magnetic_order": "none"}, "measured": ["Measured at 298 K: a = 12.807 Å, b = 5.465 Å and c = 8.141 Å (Song and Ok, Inorganic Chemistry, 2015; COD 4342919). The relaxed volume is 0.5% smaller. In the measured cell, the relaxed fractional coordinates put every atom within 0.10 Å of its measured place."], "notes_on_the_results": {"notes": ["Relaxed NaSc(SeO₃)₂: space group Pnma, 40 atoms in the primitive cell, 14.18 Å³ per atom, 3.77 g/cm³", "Neighbours: Na has 8 O (4 at 2.45 to 2.56 and 4 at 2.88 to 2.90 Å) [1 more O at 3.46 Å]. Sc has 6 O at 2.06 to 2.12 Å [ScO₆ octahedron, angles 83 to 94°]. Se1 and Se2 have 3 O at 1.69 to 1.71 Å [SeO₃ trigonal pyramid]. O1 has 1 Se at 1.70 Å, 1 Sc at 2.10 Å (Se–O–Sc 129°) and 2 Na at 2.90 Å. O2 has 1 Se at 1.69 Å and 1 Sc at 2.06 Å (Se–O–Sc 131°). O3 has 1 Se at 1.71 Å, 1 Sc at 2.12 Å (Se–O–Sc 132°) and 2 Na at 2.45 and 2.56 Å. O4 has 1 Se at 1.70 Å, 1 Sc at 2.09 Å (Se–O–Sc 134°) and 1 Na at 2.88 Å. The shortest Na–Sc distance is 3.50 Å and Na–Na 3.87 Å.", "Formation energy: −1.907 eV per atom, from bcc Na (space group Im-3m), hcp Sc (space group P6_3/mmc, ferromagnetic in SCAN, unlike the real metal), trigonal Se (space group P3_121) and O₂ molecules.", "Magnetism: no moments survive from a start with parallel spins.", "Band gap (SCAN): 4.27 eV, indirect, from Γ to the zone-boundary point k = (0, 0, 0.5). The least direct gap is 4.34 eV, at a point near k = (0.11, 0.06, 0). Here k is in the reciprocal axes of the conventional cell."]}, "run_times": {"this_calculation": ["The learned potential PET-MAD, first guess at the structure, which DFT may not use (40 atoms): 17 s on 4 vCPUs (AMD EPYC).", "VASP, SCAN single point (40 atoms, 12 k-points, spin-polarised, light settings): 18 min on 4 vCPUs (Intel Xeon).", "VASP, SCAN single point (40 atoms, 36 k-points): 7.1 min on 16 vCPUs (AMD EPYC).", "The learned potential PET-OMat, finite-difference Hessian to precondition DFT's relaxation (40 atoms): 12 s on 4 vCPUs (Intel Xeon).", "VASP, SCAN relaxation (40 atoms, 12 k-points, 5 steps): 18 min on 16 vCPUs (AMD EPYC).", "VASP, SCAN single point with band energies (40 atoms, 24 k-points, bands at 93 k-points): 72 min on 16 vCPUs (AMD EPYC).", "Together these used 27 vCPU-hours."]}}